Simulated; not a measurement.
{"formula": "Sr2FeO3Br", "space_group": "P4/nmm", "property": "band gap", "method": {"name": "HSE06, without phonons or spin–orbit coupling", "program": "dft", "known_error": "In our tests on 44 magnetic insulators of 3d metals, HSE06 missed the measured gap, mostly an edge of absorption, by 0.7 eV on average, and was usually too wide."}, "notes": ["Whether the gap is direct is judged in the zone of the magnetic cell, which is twice as large as the crystal's primitive cell and folds its bands.", "Excitations within a partly filled d shell can absorb light far below this gap.", "The remaining notes are on the crystal's structure and ground state.", "r²SCAN+U+rVV10 can choose the wrong magnetic order, or give one to a crystal that really has none."], "structure": {"origin_choice": 2, "cell": {"a": 3.929, "c": 15.15}, "sites": [["Sr", "2c", 0.25, 0.25, 0.0905], ["Sr", "2c", 0.25, 0.25, 0.3234], ["Fe", "2c", 0.25, 0.25, 0.8048], ["O", "2c", 0.25, 0.25, 0.9299], ["O", "4f", 0.75, 0.25, 0.2168], ["Br", "2c", 0.25, 0.25, 0.5848]], "relaxed_in": "r²SCAN+U+rVV10 (U = 2.5 eV on Fe)", "starting_structure": "a measured one from the Crystallography Open Database"}, "values": {"band_gap_eV": 3.9, "gap_type": "indirect", "least_direct_gap_eV": 3.94, "sizes_of_the_largest_moments_within_atomic_spheres_μB": {"Fe": 3.81, "O": 0.2}}, "ground_state": {"method": "r²SCAN+U+rVV10", "program": "dft", "energy_above_hull_meV_per_atom": 0, "band_gap_eV": 2.86, "magnetic_order": "antiferromagnetic"}, "run_times": {"this_property": ["HSE06 single point with band energies (28 atoms, 16 k-points, bands at 4 k-points, spin-polarised): 49 s on 16 vCPUs (AMD EPYC)."]}}